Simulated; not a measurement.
{"formula": "Cu6TaVTe8", "space_group": "P-4m2", "property": "relaxed structure and formation energy", "method": {"name": "r²SCAN+rVV10", "program": "dft"}, "notes": ["A learned potential took the relaxation's first steps, and DFT finished it. No distortion of lower symmetry was looked for, except any that an order of spins or orbitals brings, so the crystal may be unstable against one.", "The values with spin–orbit coupling rest on a further run, with no atom moved. All the others leave it out.", "The hull is built from a list of measured and predicted phases of these elements, in the same method. Most of those were relaxed by a learned potential and then loosely by DFT, which in a few left the potential's cell as it was.", "In our tests the cohesive energies of 22 transition metals missed by 0.4 eV per atom on average, and a compound carries its elements' errors in proportion.", "A label such as Cu1 counts that element's sites, in the structure's order.", "The formation energy is relative to fcc Cu, bcc Ta, bcc V and trigonal Te.", "Our list of phases has no other structure of this formula, so none was compared.", "r²SCAN+rVV10 puts Cu's and Ag's filled d levels too high, so such a compound's gap is typically 0.6 to 1.1 eV too narrow, and can close."], "caution": "Some of these results are doubtful; see the notes after them.", "structure": {"cell": {"a": 8.306, "c": 5.872}, "sites": [["Cu", "1a", 0, 0, 0], ["Cu", "1b", 0.5, 0.5, 0], ["Cu", "4i", 0.2504, 0.2504, 0.5], ["Ta", "1c", 0.5, 0.5, 0.5], ["V", "1d", 0, 0, 0.5], ["Te", "4j", 0.2516, 0, 0.2486], ["Te", "4k", 0.239, 0.5, 0.2387]], "relaxed_in": "r²SCAN+rVV10", "before_relaxation": {"source": "a guess, made by putting other elements into another crystal's structure, and relaxing or resizing it with learned potentials", "space_group": "P-4m2", "cell": {"a": 8.377, "c": 5.926}, "sites": [["Cu", "1a", 0, 0, 0], ["Cu", "1b", 0.5, 0.5, 0], ["Cu", "4i", 0.2497, 0.2497, 0.5], ["Ta", "1c", 0.5, 0.5, 0.5], ["V", "1d", 0, 0, 0.5], ["Te", "4j", 0.2494, 0, 0.2503], ["Te", "4k", 0.2415, 0.5, 0.2417]]}}, "values": {"formation_energy_eV_per_atom": -0.286, "energy_above_hull_meV_per_atom": 0, "cohesive_energy_eV_per_atom": 3.92, "band_gap_eV": 0.82, "density_g_per_cm3": 6.7, "volume_Å3_per_atom": 25.32, "magnetic_order": "none", "formation_energy_with_spin_orbit_eV_per_atom": -0.28, "band_gap_with_spin_orbit_eV": 0.74, "dimensions_of_bonding": 3, "is_polar": false, "nearest_neighbours_Å": {"Cu–Te": 2.55, "V–Te": 2.56, "Ta–Te": 2.66}, "neighbours": {"Cu1": "4 Te at 2.55 Å and 2 V at 2.94 Å [CuTe₄ tetrahedron]", "Cu2": "4 Te at 2.58 Å and 2 Ta at 2.94 Å [CuTe₄ tetrahedron, angles 107 to 114°]", "Cu3": "4 Te (2 at 2.55 and 2 at 2.58 Å), 1 Ta at 2.93 Å and 1 V at 2.94 Å [CuTe₄ tetrahedron, angles 108 to 114°]", "Ta": "4 Te at 2.66 Å and 6 Cu (4 at 2.93 and 2 at 2.94 Å) [TaTe₄ tetrahedron]", "V": "4 Te at 2.56 Å and 6 Cu at 2.94 Å [VTe₄ tetrahedron]", "Te1": "3 Cu at 2.55 Å and 1 V at 2.56 Å", "Te2": "3 Cu at 2.58 Å and 1 Ta at 2.66 Å"}, "lowest_mixture_of_other_formulas": [{"formula": "Cu3TaTe4", "space_group": "P-43m", "share_of_atoms": 0.5, "formation_energy_eV_per_atom": -0.295, "structure_is_from": "the Materials Project"}, {"formula": "Cu3VTe4", "space_group": "P-43m", "share_of_atoms": 0.5, "formation_energy_eV_per_atom": -0.277, "structure_is_from": "the Materials Project"}], "energy_above_that_mixture_meV_per_atom": 0}, "notes_on_the_results": {"notes": ["Through its 4 Te, Cu1 shares edges with 2 V, and corners with 8 Cu (Cu–Te–Cu 109°). Through its 4 Te, Cu2 shares edges with 2 Ta, and corners with 8 Cu (Cu–Te–Cu 107°). Through its 4 Te, Cu3 shares edges with 1 Ta and 1 V, and corners with 8 Cu (Cu–Te–Cu 107 to 109°). Through its 4 Te, Ta shares edges with 6 Cu. Through its 4 Te, V shares edges with 6 Cu.", "The relaxed crystal is itself among the listed phases, one built by analogy with a form of Cu₆TaNbTe₈.", "No lower state came from starting with parallel spins.", "Whether the band gap is direct is left open, since the calculated cell is nearly 8 copies of a smaller one, whose bands it folds together."], "on_the_method": {"known_error": "On compounds with a large volume per atom in our tests, it missed measured formation enthalpies by 0.06 eV per atom and volumes by 1.7% on average. Its competing phases and elements may have used any of our builds. Put on one zero, their energies agreed within 0.13 meV per atom in nine of ten, but about one magnetic run in fifty ended in another state."}}, "run_times": {"relaxation_and_ground_state": ["The learned potential PET-OMat, first guess at the structure, which DFT may not use (16 atoms): 10 s on 4 vCPUs (AMD EPYC).", "r²SCAN+rVV10 single point, 5 runs (16 atoms): from 15 s (45 k-points, light settings) to 44 s (128 k-points) on 4 vCPUs (AMD EPYC), summing to 2.4 min.", "r²SCAN+rVV10 single point (16 atoms, 175 k-points): 16 s on 16 vCPUs (AMD EPYC).", "r²SCAN+rVV10 relaxation (16 atoms, 54 k-points, 6 steps): 18 s on 16 vCPUs (AMD EPYC).", "r²SCAN+rVV10 single point with band energies, 2 runs (16 atoms, 54 k-points): 17 s (bands at 26 k-points) and 22 s (bands at 61 k-points) on 16 vCPUs (AMD EPYC).", "r²SCAN+rVV10+SOC single point with band energies (16 atoms, 45 k-points, bands at 10 k-points): 36 s on 16 vCPUs (AMD EPYC).", "Together these used 39 vCPU-minutes."]}}